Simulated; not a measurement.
{"material": "In₀.₂₅Al₀.₃₁₂₅Ga₀.₄₃₇₅N/In₀.₀₆₂₅Al₀.₆₂₅Ga₀.₃₁₂₅N on ZnO(0001)", "family": "junctions of wurtzite nitrides and oxides", "design": {"substrate": "ZnO", "face": "0001", "first": "In0.25Al0.3125Ga0.4375N", "second": "In0.0625Al0.625Ga0.3125N"}, "junction": "In₀.₂₅Al₀.₃₁₂₅Ga₀.₄₃₇₅N/In₀.₀₆₂₅Al₀.₆₂₅Ga₀.₃₁₂₅N on ZnO(0001)", "substrate": "ZnO", "face": "0001", "method": "VASP. Each layer is strained to the substrate's lattice and relaxed in r²SCAN+rVV10. Its band edges are HSE06's, plus the shift that spin–orbit coupling gives the valence edge in r²SCAN. A superlattice of the two, relaxed in r²SCAN, lines them up. An alloy's conduction edge is the centre of its lowest unfolded valley.", "check_against_measurements": {"summary": "Against ten measured wurtzite junctions, all with GaN or ZnO as one side, changes in the barrier for holes were worse than predicting none. That comes from ScAlN on GaN, which missed a second-hand value (Jin et al., 2020, as quoted by Lonergan et al., 2026) by 0.79 eV. Our DFT code gives the same barrier within 0.01, and the cause is unchecked. Scandium was left out of these rules after that was seen. The other nine missed by 0.07 on average, where their measured barriers average only 0.11 and none is over 0.25, so they miss the bar too. Of four barriers for electrons, two came out at about half the measured value, and one at over twice it. Larger barriers are unchecked, and the gaps weren't scored.", "properties": {"barrier for electrons": {"bar": "missed, with only four measured junctions against the six needed, which were 0.18 eV off on barriers that average 0.33", "least_change_taken_as_resolved": "0.35 eV"}, "barrier for holes": {"bar": "missed, with an error in a change of 0.25 eV, or 0.09 without one junction with scandium, where predicting no change has 0.17 and the bar is half of that", "least_change_taken_as_resolved": "0.35 eV"}}, "failed": {"barrier for holes, counting one junction with scandium, which was then left out of the family": "an error in a change of 0.25 eV, against a bar of 0.09 and 0.17 for predicting no change"}}, "limits": "The atoms are at rest and the interfaces abrupt. Each layer is taken as coherent and uniform, whether or not it could be grown so. This method's gaps are mostly too small, by up to about 0.3 eV in cubic III–V compounds, 0.5 in cubic II–VI ones and 0.9 in ZnO, so it can close a narrow gap that is really open. On this polar face the layers' polarisation gives them fields. The barriers are the steps at the interfaces, without those. An alloy's small cell can split its top valence bands without any strain, which lifts its valence edge. The small cell also mixes the valleys, so the conduction edge can lie 0.3 eV above the cell's lowest level, and is then uncertain by about 0.1. The line-up is the mean over two cuts of the alloy's cell, of which the first is shown.", "definition": "A barrier is the step in energy that a carrier meets in passing from the first layer into the second, as the mean of the superlattice's two interfaces. For electrons it is the second layer's conduction edge less the first's, and for holes the first layer's valence edge less the second's.", "barriers_eV": {"HSE06": {"electrons": 0.796, "holes": 0.275}, "HSE06 with spin–orbit coupling": {"electrons": 0.796, "holes": 0.273}}, "alignment_as_calculated": "of type I, with both carriers in the first layer, though its smaller barrier is near enough to zero for the method's error to change the type", "fields_along_0001_in_the_superlattices_layers_MV_per_cm": [-3.6, 3.8], "first_layer": {"material": "In0.25Al0.3125Ga0.4375N", "cell": "one special quasirandom structure of 32 atoms", "unstrained_a_by_Vegards_law_A": 3.247, "mean_strain_in_plane_percent": -0.59, "strain_along_growth_axis_percent": 0.55, "mean_tensile_stress_in_plane_GPa": -2.1, "mean_bond_lengths_A": {"Al–N": 1.907, "Ga–N": 1.962, "In–N": 2.107}, "band_gap_eV": {"HSE06": 2.881, "HSE06 with spin–orbit coupling": 2.881}, "HSE06_valleys_above_conduction_edge_eV": {"Γ": [0.0], "U": [2.3, 2.24, 2.29], "K": [3.05], "M": [3.14, 3.2, 3.23]}, "r2SCAN_splitting_of_top_two_valence_bands_by_strain_and_the_cells_low_symmetry_eV": 0.094, "structure_before_relaxing": {"cell_A": [[6.456, 0.0, 0.0], [-3.228, 5.591, 0.0], [0.0, 0.0, 10.533]], "symbols": ["Ga", "N", "In", "N", "Al", "N", "Ga", "N", "In", "N", "Ga", "N", "Al", "N", "Al", "N", "Ga", "N", "Al", "N", "In", "N", "Ga", "N", "Al", "N", "Ga", "N", "In", "N", "Ga", "N"], "positions_A": [[0.0, 1.864, 1.317], [0.0, 1.864, 3.292], [1.614, 0.932, 3.95], [1.614, 0.932, 0.658], [0.0, 1.864, 6.583], [0.0, 1.864, 8.558], [1.614, 0.932, 9.216], [1.614, 0.932, 5.925], [-1.614, 4.659, 1.317], [-1.614, 4.659, 3.292], [0.0, 3.727, 3.95], [0.0, 3.727, 0.658], [-1.614, 4.659, 6.583], [-1.614, 4.659, 8.558], [0.0, 3.727, 9.216], [0.0, 3.727, 5.925], [3.228, 1.864, 1.317], [3.228, 1.864, 3.292], [4.842, 0.932, 3.95], [4.842, 0.932, 0.658], [3.228, 1.864, 6.583], [3.228, 1.864, 8.558], [4.842, 0.932, 9.216], [4.842, 0.932, 5.925], [1.614, 4.659, 1.317], [1.614, 4.659, 3.292], [3.228, 3.727, 3.95], [3.228, 3.727, 0.658], [1.614, 4.659, 6.583], [1.614, 4.659, 8.558], [3.228, 3.727, 9.216], [3.228, 3.727, 5.925]]}, "structure_after_relaxing": {"cell_A": [[6.456, 0.0, 0.0], [-3.228, 5.591, 0.0], [0.0, 0.0, 10.553]], "symbols": ["Ga", "N", "In", "N", "Al", "N", "Ga", "N", "In", "N", "Ga", "N", "Al", "N", "Al", "N", "Ga", "N", "Al", "N", "In", "N", "Ga", "N", "Al", "N", "Ga", "N", "In", "N", "Ga", "N"], "positions_A": [[-0.005, 1.889, 1.276], [-0.115, 1.916, 3.215], [1.589, 0.957, 4.009], [1.598, 1.046, 0.605], [-0.024, 1.862, 6.612], [-0.037, 1.899, 8.545], [1.584, 0.936, 9.204], [1.494, 0.858, 6.144], [-1.594, 4.649, 1.279], [-1.598, 4.567, 3.369], [-0.012, 3.705, 3.972], [0.132, 3.69, 0.555], [-1.614, 4.633, 6.627], [-1.588, 4.614, 8.581], [0.004, 3.706, 9.223], [-0.117, 3.646, 5.956], [3.222, 1.873, 1.288], [3.337, 1.894, 3.256], [4.86, 0.951, 3.857], [4.845, 0.881, 0.717], [3.287, 1.866, 6.626], [3.244, 1.857, 8.745], [4.856, 0.924, 9.317], [5.004, 1.016, 5.742], [1.596, 4.638, 1.305], [1.596, 4.689, 3.258], [3.234, 3.729, 3.915], [3.094, 3.703, 0.667], [1.622, 4.683, 6.584], [1.577, 4.649, 8.714], [3.211, 3.727, 9.285], [3.366, 3.805, 5.854]]}}, "second_layer": {"material": "In0.0625Al0.625Ga0.3125N", "cell": "one special quasirandom structure of 32 atoms", "unstrained_a_by_Vegards_law_A": 3.154, "mean_strain_in_plane_percent": 2.35, "strain_along_growth_axis_percent": -1.14, "mean_tensile_stress_in_plane_GPa": 10.0, "mean_bond_lengths_A": {"Al–N": 1.918, "Ga–N": 1.976, "In–N": 2.114}, "band_gap_eV": {"HSE06": 3.951, "HSE06 with spin–orbit coupling": 3.95}, "HSE06_valleys_above_conduction_edge_eV": {"Γ": [0.0], "U": [1.76, 1.77, 1.76], "M": [2.26, 2.25, 2.31], "K": [2.4]}, "r2SCAN_splitting_of_top_two_valence_bands_by_strain_and_the_cells_low_symmetry_eV": 0.136, "structure_before_relaxing": {"cell_A": [[6.456, 0.0, 0.0], [-3.228, 5.591, 0.0], [0.0, 0.0, 10.026]], "symbols": ["Al", "N", "Al", "N", "Ga", "N", "Al", "N", "Al", "N", "Al", "N", "Ga", "N", "Al", "N", "Ga", "N", "Al", "N", "Ga", "N", "Al", "N", "Al", "N", "Ga", "N", "Al", "N", "In", "N"], "positions_A": [[0.0, 1.864, 1.253], [0.0, 1.864, 3.133], [1.614, 0.932, 3.76], [1.614, 0.932, 0.627], [0.0, 1.864, 6.266], [0.0, 1.864, 8.146], [1.614, 0.932, 8.772], [1.614, 0.932, 5.639], [-1.614, 4.659, 1.253], [-1.614, 4.659, 3.133], [0.0, 3.727, 3.76], [0.0, 3.727, 0.627], [-1.614, 4.659, 6.266], [-1.614, 4.659, 8.146], [0.0, 3.727, 8.772], [0.0, 3.727, 5.639], [3.228, 1.864, 1.253], [3.228, 1.864, 3.133], [4.842, 0.932, 3.76], [4.842, 0.932, 0.627], [3.228, 1.864, 6.266], [3.228, 1.864, 8.146], [4.842, 0.932, 8.772], [4.842, 0.932, 5.639], [1.614, 4.659, 1.253], [1.614, 4.659, 3.133], [3.228, 3.727, 3.76], [3.228, 3.727, 0.627], [1.614, 4.659, 6.266], [1.614, 4.659, 8.146], [3.228, 3.727, 8.772], [3.228, 3.727, 5.639]]}, "structure_after_relaxing": {"cell_A": [[6.456, 0.0, 0.0], [-3.228, 5.591, 0.0], [0.0, 0.0, 10.05]], "symbols": ["Al", "N", "Al", "N", "Ga", "N", "Al", "N", "Al", "N", "Al", "N", "Ga", "N", "Al", "N", "Ga", "N", "Al", "N", "Ga", "N", "Al", "N", "Al", "N", "Ga", "N", "Al", "N", "In", "N"], "positions_A": [[-0.001, 1.863, 1.219], [-0.003, 1.866, 3.136], [1.602, 0.936, 3.72], [1.579, 0.907, 0.649], [-0.001, 1.867, 6.26], [-0.0, 1.866, 8.248], [1.621, 0.923, 8.786], [1.598, 0.939, 5.608], [-1.596, 4.666, 1.268], [-1.566, 4.686, 3.166], [0.003, 3.722, 3.719], [0.004, 3.73, 0.659], [-1.584, 4.673, 6.229], [-1.479, 4.735, 8.18], [0.005, 3.744, 8.782], [0.036, 3.734, 5.616], [3.231, 1.841, 1.268], [3.231, 1.817, 3.221], [4.855, 0.933, 3.733], [4.879, 0.902, 0.638], [3.228, 1.831, 6.228], [3.226, 1.707, 8.185], [4.833, 0.916, 8.773], [4.858, 0.897, 5.627], [1.599, 4.667, 1.271], [1.567, 4.69, 3.163], [3.226, 3.739, 3.734], [3.228, 3.768, 0.845], [1.584, 4.674, 6.228], [1.475, 4.735, 8.119], [3.219, 3.732, 8.757], [3.193, 3.75, 5.719]]}}, "superlattice_before_relaxing": {"cell_A": [[6.456, 0.0, 0.0], [-3.228, 5.591, 0.0], [0.0, 0.0, 30.906]], "symbols": ["Ga", "N", "In", "N", "Al", "N", "Ga", "N", "In", "N", "Ga", "N", "Al", "N", "Al", "N", "Ga", "N", "Al", "N", "In", "N", "Ga", "N", "Al", "N", "Ga", "N", "In", "N", "Ga", "N", "Ga", "N", "In", "N", "In", "N", "Ga", "N", "Ga", "N", "Al", "N", "Al", "N", "Ga", "N", "Al", "N", "Al", "N", "Ga", "N", "Al", "N", "Al", "N", "Al", "N", "Ga", "N", "Al", "N", "Ga", "N", "Al", "N", "Ga", "N", "Al", "N", "Al", "N", "Ga", "N", "Al", "N", "In", "N", "Al", "N", "Al", "N", "Al", "N", "Al", "N", "Ga", "N", "Al", "N", "Al", "N", "Ga", "N"], "positions_A": [[-0.005, 1.889, 1.276], [-0.115, 1.916, 3.215], [1.589, 0.957, 4.009], [1.598, 1.046, 0.605], [-0.024, 1.862, 6.612], [-0.037, 1.899, 8.545], [1.584, 0.936, 9.204], [1.494, 0.858, 6.144], [-1.594, 4.649, 1.279], [-1.598, 4.567, 3.369], [-0.012, 3.705, 3.972], [0.132, 3.69, 0.555], [-1.614, 4.633, 6.627], [-1.588, 4.614, 8.581], [0.004, 3.706, 9.223], [-0.117, 3.646, 5.956], [3.222, 1.873, 1.288], [3.337, 1.894, 3.256], [4.86, 0.951, 3.857], [4.845, 0.881, 0.717], [3.287, 1.866, 6.626], [3.244, 1.857, 8.745], [4.856, 0.924, 9.317], [5.004, 1.016, 5.742], [1.596, 4.638, 1.305], [1.596, 4.689, 3.258], [3.234, 3.729, 3.915], [3.094, 3.703, 0.667], [1.622, 4.683, 6.584], [1.577, 4.649, 8.714], [3.211, 3.727, 9.285], [3.366, 3.805, 5.854], [-0.005, 1.889, 11.83], [-0.115, 1.916, 13.769], [1.589, 0.957, 14.563], [1.598, 1.046, 11.158], [-1.594, 4.649, 11.832], [-1.598, 4.567, 13.923], [-0.012, 3.705, 14.526], [0.132, 3.69, 11.108], [3.222, 1.873, 11.841], [3.337, 1.894, 13.809], [4.86, 0.951, 14.41], [4.845, 0.881, 11.27], [1.596, 4.638, 11.859], [1.596, 4.689, 13.812], [3.234, 3.729, 14.469], [3.094, 3.703, 11.221], [-0.001, 1.863, 17.05], [-0.003, 1.866, 18.967], [1.602, 0.936, 19.551], [1.579, 0.907, 16.479], [-0.001, 1.867, 22.09], [-0.0, 1.866, 24.078], [1.621, 0.923, 24.616], [1.598, 0.939, 21.438], [-1.596, 4.666, 17.098], [-1.566, 4.686, 18.996], [0.003, 3.722, 19.55], [0.004, 3.73, 16.489], [-1.584, 4.673, 22.059], [-1.479, 4.735, 24.01], [0.005, 3.744, 24.613], [0.036, 3.734, 21.446], [3.231, 1.841, 17.098], [3.231, 1.817, 19.051], [4.855, 0.933, 19.563], [4.879, 0.902, 16.468], [3.228, 1.831, 22.058], [3.226, 1.707, 24.015], [4.833, 0.916, 24.603], [4.858, 0.897, 21.457], [1.599, 4.667, 17.102], [1.567, 4.69, 18.993], [3.226, 3.739, 19.564], [3.228, 3.768, 16.676], [1.584, 4.674, 22.058], [1.475, 4.735, 23.95], [3.219, 3.732, 24.588], [3.193, 3.75, 21.549], [-0.001, 1.863, 27.1], [-0.003, 1.866, 29.017], [1.602, 0.936, 29.601], [1.579, 0.907, 26.529], [-1.596, 4.666, 27.149], [-1.566, 4.686, 29.046], [0.003, 3.722, 29.6], [0.004, 3.73, 26.539], [3.231, 1.841, 27.148], [3.231, 1.817, 29.101], [4.855, 0.933, 29.613], [4.879, 0.902, 26.519], [1.599, 4.667, 27.152], [1.567, 4.69, 29.043], [3.226, 3.739, 29.614], [3.228, 3.768, 26.726]]}, "superlattice_after_relaxing": {"cell_A": [[6.456, 0.0, 0.0], [-3.228, 5.591, 0.0], [0.0, 0.0, 30.906]], "symbols": ["Ga", "N", "In", "N", "Al", "N", "Ga", "N", "In", "N", "Ga", "N", "Al", "N", "Al", "N", "Ga", "N", "Al", "N", "In", "N", "Ga", "N", "Al", "N", "Ga", "N", "In", "N", "Ga", "N", "Ga", "N", "In", "N", "In", "N", "Ga", "N", "Ga", "N", "Al", "N", "Al", "N", "Ga", "N", "Al", "N", "Al", "N", "Ga", "N", "Al", "N", "Al", "N", "Al", "N", "Ga", "N", "Al", "N", "Ga", "N", "Al", "N", "Ga", "N", "Al", "N", "Al", "N", "Ga", "N", "Al", "N", "In", "N", "Al", "N", "Al", "N", "Al", "N", "Al", "N", "Ga", "N", "Al", "N", "Al", "N", "Ga", "N"], "positions_A": [[0.003, 1.893, 1.267], [-0.109, 1.917, 3.217], [1.6, 0.963, 3.998], [1.618, 1.064, 0.605], [-0.019, 1.866, 6.611], [-0.035, 1.9, 8.556], [1.583, 0.933, 9.215], [1.496, 0.861, 6.146], [-1.591, 4.661, 1.262], [-1.591, 4.574, 3.365], [-0.005, 3.711, 3.959], [0.154, 3.704, 0.593], [-1.61, 4.637, 6.625], [-1.587, 4.616, 8.592], [0.002, 3.706, 9.23], [-0.115, 3.649, 5.958], [3.242, 1.88, 1.282], [3.351, 1.9, 3.26], [4.869, 0.959, 3.864], [4.854, 0.89, 0.661], [3.285, 1.869, 6.627], [3.241, 1.856, 8.756], [4.856, 0.924, 9.311], [5.006, 1.019, 5.756], [1.613, 4.658, 1.305], [1.609, 4.702, 3.265], [3.245, 3.737, 3.913], [3.096, 3.709, 0.66], [1.623, 4.682, 6.582], [1.575, 4.647, 8.723], [3.212, 3.728, 9.285], [3.37, 3.807, 5.861], [-0.019, 1.883, 11.848], [-0.14, 1.908, 13.806], [1.603, 0.967, 14.518], [1.592, 1.039, 11.187], [-1.604, 4.639, 11.856], [-1.616, 4.549, 13.967], [0.006, 3.713, 14.523], [0.124, 3.685, 11.128], [3.227, 1.872, 11.836], [3.349, 1.898, 13.809], [4.836, 0.932, 14.446], [4.842, 0.879, 11.271], [1.595, 4.638, 11.853], [1.596, 4.691, 13.806], [3.204, 3.716, 14.498], [3.09, 3.702, 11.226], [-0.028, 1.857, 17.083], [-0.03, 1.862, 18.976], [1.595, 0.923, 19.508], [1.569, 0.908, 16.647], [0.001, 1.862, 22.077], [0.002, 1.866, 24.064], [1.62, 0.921, 24.623], [1.598, 0.931, 21.403], [-1.621, 4.634, 17.073], [-1.589, 4.653, 18.969], [-0.004, 3.718, 19.536], [0.004, 3.71, 16.504], [-1.585, 4.673, 22.054], [-1.479, 4.735, 24.0], [0.003, 3.743, 24.62], [0.037, 3.735, 21.43], [3.247, 1.859, 17.079], [3.238, 1.823, 19.027], [4.845, 0.922, 19.563], [4.876, 0.901, 16.387], [3.221, 1.823, 22.055], [3.223, 1.707, 24.007], [4.834, 0.916, 24.6], [4.851, 0.886, 21.45], [1.606, 4.66, 17.042], [1.572, 4.682, 18.943], [3.216, 3.73, 19.58], [3.21, 3.755, 16.482], [1.58, 4.669, 22.067], [1.475, 4.731, 23.951], [3.223, 3.731, 24.6], [3.187, 3.746, 21.547], [-0.002, 1.864, 27.117], [-0.004, 1.869, 29.032], [1.613, 0.964, 29.631], [1.579, 0.908, 26.534], [-1.593, 4.671, 27.179], [-1.561, 4.695, 29.084], [0.033, 3.727, 29.619], [0.003, 3.732, 26.544], [3.239, 1.839, 27.156], [3.243, 1.817, 29.099], [4.853, 0.931, 29.654], [4.884, 0.908, 26.508], [1.601, 4.677, 27.153], [1.569, 4.708, 29.031], [3.204, 3.736, 29.614], [3.234, 3.773, 26.734]]}, "run_times": ["r²SCAN+rVV10 relaxation of a strained layer in VASP, 2 runs (32 atoms): 1,070 to 1,583 s each on 16 vCPUs (Intel Xeon).", "r²SCAN and HSE06 levels of a strained layer in VASP, 2 runs (32 atoms): 1,705 to 3,598 s each on 16 vCPUs (AMD EPYC).", "r²SCAN levels of a strained layer, without and with spin–orbit coupling, in VASP, 2 runs (32 atoms): 744 to 785 s each on 16 vCPUs (Intel Xeon).", "r²SCAN relaxation of the superlattice in VASP, 2 runs (96 atoms): 1,313 to 4,097 s each on 60 vCPUs (AMD EPYC, Intel Xeon)."]}